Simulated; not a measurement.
{"material": "amorphous Be₀.₇La₀.₃O₁.₁₅ on GaN", "family": "amorphous insulators on GaN and silicon carbide", "design": {"channel": "GaN", "host": "Be", "guest": "La", "share": 0.3, "nitrogen": 0}, "what": "one periodic stack of amorphous Be₀.₇La₀.₃O₁.₁₅ and GaN(0001), with two interfaces", "formula": "Be42Ga120La18H18N120O78", "method": "Quenched from the melt with the learned potential PET-MAD, and partly relaxed in r²SCAN with the channel's inner planes held. The barriers use this stack's line-up, HSE06 edges for the channel, and dielectric-dependent PBE0 edges for the vibrating glass. The channel is two mirrored halves, whose backs are capped with hydrogen and face each other across a gap.", "check_against_measurements": {"summary": "Barriers for holes were compared with 18 photoemission values from three groups, mostly of simple oxides on GaN. A change of insulator within one group's values was 0.63 eV off, against 1.03 eV for predicting no change, but among the metal oxides alone it was hardly better than predicting no change. Barriers for electrons failed the same check (1.6 eV off, no better than no change), and oxynitrides, the interface's own dipole and the other properties are unchecked.", "properties": {"barrier for holes": {"bar": "missed, with an error in a change of 0.63 eV, where 0.5 was allowed and predicting no change gives 1.03", "least_change_taken_as_resolved": "0.65 eV"}}, "failed": {"barrier for electrons": "an error in a change of 1.63 eV, against a bar of 0.50 and 1.60 for predicting no change"}}, "known_limit": "Against 12 measured cases on GaN and SiC, ten of this method's conduction edges were within about 0.8 eV, as often high as low. MgO's was about 3 eV too low, and that of an oxide of Al and Ti 1.5 eV too high. So a change in the barrier for electrons between insulators was no better than predicting none.", "caveats": ["By our own rule, a cell is partly crystallised if its cations' strongest Bragg peak is over half a perfect crystal's. Glassy ones have 0.15 to 0.4 of it, and some lie between.", "The hybrid's gaps of these glasses can miss those of real films by about 2 eV either way. Silica's is 9.9 eV against a measured 8.9 (Afanas'ev and Stesmans, 2000), and MgO's barriers on GaN are 2.3 eV for holes and 0.1 for electrons, against a measured 1.2 and 2.8 (Supardan and colleagues, 2019)."], "quench_ps": 13.8, "partly_crystallised": false, "strongest_bragg_peak_of_the_cations": 0.135, "barriers_ev": {"electrons": 2.044, "holes": 1.383}, "r2scan_gap_at_one_k_point_ev": 2.319, "largest_force_left_ev_angstrom": 1.425, "structure_from_learned_potential": {"lattice_angstrom": [[9.567, 5.524, 0.0], [-9.567, 5.524, 0.0], [0.0, 0.0, 45.682]], "sites_fractional": [["Ga", 0.9992, 0.5, 0.6075], ["Ga", 0.1666, 0.839, 0.6141], ["Ga", 0.0025, 0.0003, 0.6158], ["Ga", 0.1657, 0.3347, 0.6105], ["Ga", 0.3391, 0.6714, 0.6172], ["Ga", 0.3327, 0.1682, 0.6126], ["Ga", 0.5032, 0.501, 0.615], ["Ga", 0.6638, 0.8292, 0.6132], ["Ga", 0.5098, 0.0038, 0.6163], ["Ga", 0.6701, 0.3302, 0.6151], ["Ga", 0.8324, 0.6711, 0.6124], ["Ga", 0.8374, 0.1684, 0.6132], ["N", 0.1686, 0.6692, 0.6022], ["N", 0.3388, 0.0017, 0.6016], ["N", 0.1645, 0.1649, 0.5988], ["N", 0.3369, 0.5039, 0.601], ["N", 0.5004, 0.8353, 0.6001], ["N", 0.5035, 0.3336, 0.6012], ["N", 0.6644, 0.6644, 0.5986], ["N", 0.8349, 0.9981, 0.6013], ["N", 0.6712, 0.1681, 0.5991], ["N", 0.833, 0.5022, 0.6003], ["N", 0.0011, 0.8355, 0.5991], ["N", 0.9999, 0.3358, 0.5981], ["Ga", 0.1692, 0.6688, 0.5573], ["Ga", 0.3352, 0.0004, 0.5579], ["Ga", 0.1657, 0.1651, 0.5567], ["Ga", 0.3352, 0.5019, 0.5577], ["Ga", 0.5002, 0.8342, 0.5577], ["Ga", 0.5007, 0.3338, 0.5577], ["Ga", 0.6658, 0.6664, 0.5567], ["Ga", 0.8338, 0.9992, 0.5578], ["Ga", 0.6666, 0.1663, 0.5573], ["Ga", 0.8314, 0.5, 0.5566], ["Ga", 0.0002, 0.8343, 0.557], ["Ga", 0.9994, 0.3321, 0.5555], ["N", 0.0, 0.5, 0.5433], ["N", 0.1667, 0.8333, 0.5433], ["N", 0.0, 0.0, 0.5433], ["N", 0.1667, 0.3333, 0.5433], ["N", 0.3333, 0.6667, 0.5433], ["N", 0.3333, 0.1667, 0.5433], ["N", 0.5, 0.5, 0.5433], ["N", 0.6667, 0.8333, 0.5433], ["N", 0.5, 0.0, 0.5433], ["N", 0.6667, 0.3333, 0.5433], ["N", 0.8333, 0.6667, 0.5433], ["N", 0.8333, 0.1667, 0.5433], ["Ga", 0.0, 0.5, 0.5005], ["Ga", 0.1667, 0.8333, 0.5005], ["Ga", 0.0, 0.0, 0.5005], ["Ga", 0.1667, 0.3333, 0.5005], ["Ga", 0.3333, 0.6667, 0.5005], ["Ga", 0.3333, 0.1667, 0.5005], ["Ga", 0.5, 0.5, 0.5005], ["Ga", 0.6667, 0.8333, 0.5005], ["Ga", 0.5, 0.0, 0.5005], ["Ga", 0.6667, 0.3333, 0.5005], ["Ga", 0.8333, 0.6667, 0.5005], ["Ga", 0.8333, 0.1667, 0.5005], ["N", 0.1667, 0.6667, 0.4865], ["N", 0.3333, 1.0, 0.4865], ["N", 0.1667, 0.1667, 0.4865], ["N", 0.3333, 0.5, 0.4865], ["N", 0.5, 0.8333, 0.4865], ["N", 0.5, 0.3333, 0.4865], ["N", 0.6667, 0.6667, 0.4865], ["N", 0.8333, 1.0, 0.4865], ["N", 0.6667, 0.1667, 0.4865], ["N", 0.8333, 0.5, 0.4865], ["N", 0.0, 0.8333, 0.4865], ["N", 1.0, 0.3333, 0.4865], ["Ga", 0.1667, 0.6667, 0.4436], ["Ga", 0.3333, 1.0, 0.4436], ["Ga", 0.1667, 0.1667, 0.4436], ["Ga", 0.3333, 0.5, 0.4436], ["Ga", 0.5, 0.8333, 0.4436], ["Ga", 0.5, 0.3333, 0.4436], ["Ga", 0.6667, 0.6667, 0.4436], ["Ga", 0.8333, 1.0, 0.4436], ["Ga", 0.6667, 0.1667, 0.4436], ["Ga", 0.8333, 0.5, 0.4436], ["Ga", 0.0, 0.8333, 0.4436], ["Ga", 1.0, 0.3333, 0.4436], ["N", 0.0, 0.5, 0.4296], ["N", 0.1667, 0.8333, 0.4296], ["N", 0.0, 0.0, 0.4296], ["N", 0.1667, 0.3333, 0.4296], ["N", 0.3333, 0.6667, 0.4296], ["N", 0.3333, 0.1667, 0.4296], ["N", 0.5, 0.5, 0.4296], ["N", 0.6667, 0.8333, 0.4296], ["N", 0.5, 0.0, 0.4296], ["N", 0.6667, 0.3333, 0.4296], ["N", 0.8333, 0.6667, 0.4296], ["N", 0.8333, 0.1667, 0.4296], ["Ga", 0.0, 0.5, 0.3868], ["Ga", 0.1667, 0.8333, 0.3868], ["Ga", 0.0, 0.0, 0.3868], ["Ga", 0.1667, 0.3333, 0.3868], ["Ga", 0.3333, 0.6667, 0.3868], ["Ga", 0.3333, 0.1667, 0.3868], ["Ga", 0.5, 0.5, 0.3868], ["Ga", 0.6667, 0.8333, 0.3868], ["Ga", 0.5, 0.0, 0.3868], ["Ga", 0.6667, 0.3333, 0.3868], ["Ga", 0.8333, 0.6667, 0.3868], ["Ga", 0.8333, 0.1667, 0.3868], ["N", 0.1667, 0.6667, 0.3728], ["N", 0.3333, 1.0, 0.3728], ["N", 0.1667, 0.1667, 0.3728], ["N", 0.3333, 0.5, 0.3728], ["N", 0.5, 0.8333, 0.3728], ["N", 0.5, 0.3333, 0.3728], ["N", 0.6667, 0.6667, 0.3728], ["N", 0.8333, 1.0, 0.3728], ["N", 0.6667, 0.1667, 0.3728], ["N", 0.8333, 0.5, 0.3728], ["N", 0.0, 0.8333, 0.3728], ["N", 1.0, 0.3333, 0.3728], ["H", 0.3333, 1.0, 0.3504], ["H", 0.1667, 0.1667, 0.3504], ["H", 0.3333, 0.5, 0.3504], ["H", 0.5, 0.8333, 0.3504], ["H", 0.6667, 0.6667, 0.3504], ["H", 0.6667, 0.1667, 0.3504], ["H", 0.8333, 0.5, 0.3504], ["H", 0.0, 0.8333, 0.3504], ["H", 1.0, 0.3333, 0.3504], ["Ga", 0.0004, 0.4984, 0.0006], ["Ga", 0.1664, 0.8291, 0.0015], ["Ga", 0.9954, 0.9903, 0.9997], ["Ga", 0.1649, 0.3227, 0.9996], ["Ga", 0.3381, 0.6619, 0.0009], ["Ga", 0.3403, 0.1647, 0.0006], ["Ga", 0.498, 0.4908, 0.9982], ["Ga", 0.6654, 0.8318, 0.9946], ["Ga", 0.4982, 0.9914, 0.9982], ["Ga", 0.6689, 0.3314, 0.0017], ["Ga", 0.8324, 0.6627, 0.0073], ["Ga", 0.8312, 0.1702, 0.9975], ["N", 0.169, 0.6626, 0.0138], ["N", 0.3335, 0.9941, 0.0138], ["N", 0.1661, 0.1562, 0.0132], ["N", 0.3327, 0.4909, 0.0136], ["N", 0.5045, 0.8286, 0.014], ["N", 0.5032, 0.3325, 0.0156], ["N", 0.665, 0.666, 0.0117], ["N", 0.83, 0.9995, 0.011], ["N", 0.6625, 0.1607, 0.0136], ["N", 0.8364, 0.4986, 0.0157], ["N", 0.9992, 0.8286, 0.0158], ["N", 0.0003, 0.3313, 0.0135], ["Ga", 0.1673, 0.666, 0.0569], ["Ga", 0.3345, 0.9998, 0.0567], ["Ga", 0.167, 0.1655, 0.0564], ["Ga", 0.3332, 0.4984, 0.0564], ["Ga", 0.5013, 0.8334, 0.0563], ["Ga", 0.5003, 0.3336, 0.0573], ["Ga", 0.6639, 0.6671, 0.0565], ["Ga", 0.8317, 0.9998, 0.0553], ["Ga", 0.6658, 0.1649, 0.0564], ["Ga", 0.8338, 0.4985, 0.0584], ["Ga", 0.0014, 0.8345, 0.0583], ["Ga", 0.9999, 0.3324, 0.0564], ["N", 0.0, 0.5, 0.0709], ["N", 0.1667, 0.8333, 0.0709], ["N", 0.0, 0.0, 0.0709], ["N", 0.1667, 0.3333, 0.0709], ["N", 0.3333, 0.6667, 0.0709], ["N", 0.3333, 0.1667, 0.0709], ["N", 0.5, 0.5, 0.0709], ["N", 0.6667, 0.8333, 0.0709], ["N", 0.5, 0.0, 0.0709], ["N", 0.6667, 0.3333, 0.0709], ["N", 0.8333, 0.6667, 0.0709], ["N", 0.8333, 0.1667, 0.0709], ["Ga", 0.0, 0.5, 0.1137], ["Ga", 0.1667, 0.8333, 0.1137], ["Ga", 0.0, 0.0, 0.1137], ["Ga", 0.1667, 0.3333, 0.1137], ["Ga", 0.3333, 0.6667, 0.1137], ["Ga", 0.3333, 0.1667, 0.1137], ["Ga", 0.5, 0.5, 0.1137], ["Ga", 0.6667, 0.8333, 0.1137], ["Ga", 0.5, 0.0, 0.1137], ["Ga", 0.6667, 0.3333, 0.1137], ["Ga", 0.8333, 0.6667, 0.1137], ["Ga", 0.8333, 0.1667, 0.1137], ["N", 0.1667, 0.6667, 0.1277], ["N", 0.3333, 1.0, 0.1277], ["N", 0.1667, 0.1667, 0.1277], ["N", 0.3333, 0.5, 0.1277], ["N", 0.5, 0.8333, 0.1277], ["N", 0.5, 0.3333, 0.1277], ["N", 0.6667, 0.6667, 0.1277], ["N", 0.8333, 1.0, 0.1277], ["N", 0.6667, 0.1667, 0.1277], ["N", 0.8333, 0.5, 0.1277], ["N", 0.0, 0.8333, 0.1277], ["N", 1.0, 0.3333, 0.1277], ["Ga", 0.1667, 0.6667, 0.1706], ["Ga", 0.3333, 1.0, 0.1706], ["Ga", 0.1667, 0.1667, 0.1706], ["Ga", 0.3333, 0.5, 0.1706], ["Ga", 0.5, 0.8333, 0.1706], ["Ga", 0.5, 0.3333, 0.1706], ["Ga", 0.6667, 0.6667, 0.1706], ["Ga", 0.8333, 1.0, 0.1706], ["Ga", 0.6667, 0.1667, 0.1706], ["Ga", 0.8333, 0.5, 0.1706], ["Ga", 0.0, 0.8333, 0.1706], ["Ga", 1.0, 0.3333, 0.1706], ["N", 0.0, 0.5, 0.1846], ["N", 0.1667, 0.8333, 0.1846], ["N", 0.0, 0.0, 0.1846], ["N", 0.1667, 0.3333, 0.1846], ["N", 0.3333, 0.6667, 0.1846], ["N", 0.3333, 0.1667, 0.1846], ["N", 0.5, 0.5, 0.1846], ["N", 0.6667, 0.8333, 0.1846], ["N", 0.5, 0.0, 0.1846], ["N", 0.6667, 0.3333, 0.1846], ["N", 0.8333, 0.6667, 0.1846], ["N", 0.8333, 0.1667, 0.1846], ["Ga", 0.0, 0.5, 0.2274], ["Ga", 0.1667, 0.8333, 0.2274], ["Ga", 0.0, 0.0, 0.2274], ["Ga", 0.1667, 0.3333, 0.2274], ["Ga", 0.3333, 0.6667, 0.2274], ["Ga", 0.3333, 0.1667, 0.2274], ["Ga", 0.5, 0.5, 0.2274], ["Ga", 0.6667, 0.8333, 0.2274], ["Ga", 0.5, 0.0, 0.2274], ["Ga", 0.6667, 0.3333, 0.2274], ["Ga", 0.8333, 0.6667, 0.2274], ["Ga", 0.8333, 0.1667, 0.2274], ["N", 0.1667, 0.6667, 0.2414], ["N", 0.3333, 1.0, 0.2414], ["N", 0.1667, 0.1667, 0.2414], ["N", 0.3333, 0.5, 0.2414], ["N", 0.5, 0.8333, 0.2414], ["N", 0.5, 0.3333, 0.2414], ["N", 0.6667, 0.6667, 0.2414], ["N", 0.8333, 1.0, 0.2414], ["N", 0.6667, 0.1667, 0.2414], ["N", 0.8333, 0.5, 0.2414], ["N", 0.0, 0.8333, 0.2414], ["N", 1.0, 0.3333, 0.2414], ["H", 0.3333, 1.0, 0.2638], ["H", 0.1667, 0.1667, 0.2638], ["H", 0.3333, 0.5, 0.2638], ["H", 0.5, 0.8333, 0.2638], ["H", 0.6667, 0.6667, 0.2638], ["H", 0.6667, 0.1667, 0.2638], ["H", 0.8333, 0.5, 0.2638], ["H", 0.0, 0.8333, 0.2638], ["H", 1.0, 0.3333, 0.2638], ["Be", 0.7816, 0.7864, 0.8661], ["Be", 0.0216, 0.3015, 0.6721], ["O", 0.0549, 0.3053, 0.8981], ["Be", 0.978, 0.4535, 0.8427], ["Be", 0.9633, 0.8203, 0.6664], ["O", 0.345, 0.9975, 0.9209], ["O", 0.8305, 0.2289, 0.7752], ["O", 0.1308, 0.5101, 0.8322], ["O", 0.2576, 0.5725, 0.8865], ["Be", 0.5095, 0.5443, 0.7771], ["O", 0.6358, 0.8057, 0.9522], ["La", 0.4728, 0.9892, 0.707], ["O", 0.1481, 0.2975, 0.9598], ["O", 0.9013, 0.6812, 0.9338], ["O", 0.8216, 0.3392, 0.9111], ["Be", 0.2361, 0.2715, 0.6633], ["Be", 0.2426, 0.0285, 0.898], ["O", 0.6422, 0.793, 0.6533], ["Be", 0.7499, 0.13, 0.9308], ["Be", 0.8787, 0.1827, 0.8407], ["Be", 0.3409, 0.6189, 0.8059], ["La", 0.1063, 0.666, 0.6872], ["O", 0.8263, 0.2186, 0.9589], ["O", 0.1013, 0.9186, 0.9153], ["O", 0.9806, 0.0644, 0.7779], ["O", 0.5386, 0.2943, 0.9171], ["O", 0.8246, 0.6975, 0.6518], ["O", 0.1669, 0.847, 0.822], ["O", 0.7967, 0.9001, 0.7322], ["La", 0.0558, 0.9661, 0.7407], ["Be", 0.7096, 0.179, 0.6647], ["La", 0.7352, 0.9722, 0.7772], ["O", 0.7066, 0.3183, 0.6537], ["La", 0.2448, 0.3868, 0.8603], ["La", 0.3425, 0.6324, 0.7419], ["La", 0.0041, 0.7225, 0.878], ["O", 0.0099, 0.9808, 0.6573], ["Be", 0.6492, 0.7495, 0.7253], ["Be", 0.254, 0.6363, 0.8528], ["O", 0.9098, 0.5435, 0.8377], ["Be", 0.388, 0.1504, 0.931], ["O", 0.5471, 0.977, 0.754], ["O", 0.5183, 0.4654, 0.959], ["O", 0.9002, 0.782, 0.7971], ["Be", 0.4272, 0.3156, 0.9006], ["O", 0.947, 0.8896, 0.8651], ["La", 0.8073, 0.9951, 0.6875], ["O", 0.0343, 0.2139, 0.7014], ["Be", 0.6804, 0.3828, 0.6815], ["O", 0.7747, 0.4347, 0.769], ["O", 0.2903, 0.1693, 0.6524], ["Be", 0.6696, 0.6653, 0.6654], ["O", 0.3508, 0.5006, 0.7888], ["O", 0.1366, 0.8417, 0.7602], ["O", 0.394, 0.6576, 0.8375], ["O", 0.3549, 0.655, 0.9611], ["Be", 0.8102, 0.6407, 0.7019], ["O", 0.6451, 0.5601, 0.7996], ["O", 0.8925, 0.3114, 0.8572], ["Be", 0.1833, 0.2736, 0.7143], ["O", 0.7118, 0.7895, 0.834], ["La", 0.1709, 0.4883, 0.9342], ["O", 0.5633, 0.0325, 0.6549], ["Be", 0.4763, 0.9744, 0.926], ["Be", 0.2051, 0.8644, 0.9312], ["Be", 0.3636, 0.2776, 0.7592], ["O", 0.1417, 0.3137, 0.6497], ["O", 0.7648, 0.6307, 0.8754], ["O", 0.4045, 0.1907, 0.963], ["Be", 0.0039, 0.8404, 0.9445], ["O", 0.3523, 0.1533, 0.7773], ["Be", 0.6535, 0.4654, 0.7738], ["O", 0.5465, 0.8039, 0.7031], ["O", 0.1536, 0.7051, 0.9184], ["O", 0.1228, 0.8101, 0.962], ["O", 0.6144, 0.0961, 0.9141], ["O", 0.1411, 0.8547, 0.654], ["La", 0.8763, 0.3531, 0.7266], ["O", 0.8577, 0.1851, 0.6531], ["Be", 0.1816, 0.0108, 0.6676], ["O", 0.2677, 0.7767, 0.8656], ["O", 0.3551, 0.7032, 0.6566], ["La", 0.0892, 0.3077, 0.7832], ["Be", 0.7386, 0.2933, 0.7848], ["Be", 0.501, 0.7605, 0.671], ["Be", 0.484, 0.429, 0.6845], ["Be", 0.4733, 0.7953, 0.9472], ["O", 0.8122, 0.0421, 0.9194], ["O", 0.3016, 0.7083, 0.7859], ["O", 0.5869, 0.2161, 0.8653], ["O", 0.2834, 0.7745, 0.7167], ["O", 0.9825, 0.5056, 0.9592], ["O", 0.2588, 0.0529, 0.6989], ["Be", 0.2837, 0.9044, 0.8474], ["Be", 0.5447, 0.3339, 0.9528], ["O", 0.7191, 0.0758, 0.8328], ["O", 0.9598, 0.9354, 0.9611], ["O", 0.224, 0.2573, 0.7451], ["O", 0.5073, 0.4118, 0.7599], ["O", 0.4068, 0.2492, 0.8326], ["La", 0.0571, 0.9909, 0.8237], ["Be", 0.712, 0.8898, 0.9228], ["La", 0.6607, 0.6047, 0.922], ["O", 0.6903, 0.8018, 0.8944], ["O", 0.7172, 0.1532, 0.6996], ["O", 0.6097, 0.2355, 0.8058], ["Be", 0.4188, 0.1331, 0.8527], ["Be", 0.6411, 0.2356, 0.9005], ["Be", 0.3639, 0.2053, 0.6887], ["O", 0.6745, 0.653, 0.7006], ["O", 0.8039, 0.498, 0.6997], ["Be", 0.6104, 0.1373, 0.8351], ["O", 0.0257, 0.198, 0.8324], ["O", 0.5343, 0.5158, 0.6552], ["O", 0.4413, 0.8191, 0.9124], ["Be", 0.8249, 0.3595, 0.9473], ["O", 0.2663, 0.0212, 0.865], ["O", 0.4882, 0.9395, 0.96], ["Be", 0.7528, 0.715, 0.81], ["Be", 0.9187, 0.3131, 0.8904], ["La", 0.0214, 0.653, 0.7918], ["O", 0.4643, 0.4436, 0.883], ["La", 0.6456, 0.4406, 0.8463], ["Be", 0.4556, 0.2241, 0.8032], ["La", 0.044, 0.1145, 0.9254], ["O", 0.2845, 0.1868, 0.9076], ["La", 0.5587, 0.8607, 0.8615], ["O", 0.0247, 0.4383, 0.6816], ["O", 0.696, 0.3672, 0.9621], ["Be", 0.2887, 0.7291, 0.8977], ["La", 0.3588, 0.9393, 0.784], ["O", 0.316, 0.3355, 0.6921], ["O", 0.5685, 0.6853, 0.7558], ["Be", 0.0235, 0.6538, 0.9447], ["O", 0.0901, 0.473, 0.7498], ["O", 0.9593, 0.7784, 0.6999], ["O", 0.4454, 0.0061, 0.8342], ["O", 0.5246, 0.3142, 0.6911]]}, "structure_after_r2scan": {"lattice_angstrom": [[9.567, 5.524, 0.0], [-9.567, 5.524, 0.0], [0.0, 0.0, 45.682]], "sites_fractional": [["Ga", 0.9998, 0.492, 0.6192], ["Ga", 0.1649, 0.8351, 0.6154], ["Ga", 0.0026, 0.0009, 0.6159], ["Ga", 0.1632, 0.3334, 0.6095], ["Ga", 0.3356, 0.6709, 0.6176], ["Ga", 0.3322, 0.1678, 0.6126], ["Ga", 0.5027, 0.5016, 0.6151], ["Ga", 0.6625, 0.8286, 0.6131], ["Ga", 0.5082, 0.0028, 0.616], ["Ga", 0.6698, 0.3327, 0.6147], ["Ga", 0.8331, 0.6693, 0.6133], ["Ga", 0.8356, 0.1694, 0.612], ["N", 0.1645, 0.6654, 0.6035], ["N", 0.3364, 0.0002, 0.602], ["N", 0.1646, 0.1638, 0.5986], ["N", 0.3361, 0.5036, 0.6012], ["N", 0.4991, 0.8342, 0.6001], ["N", 0.5019, 0.3342, 0.601], ["N", 0.6653, 0.6645, 0.5989], ["N", 0.8342, 0.9981, 0.6015], ["N", 0.6684, 0.1683, 0.599], ["N", 0.8382, 0.5021, 0.6024], ["N", 0.0012, 0.8359, 0.5999], ["N", 0.9984, 0.3368, 0.5983], ["Ga", 0.1658, 0.6656, 0.5591], ["Ga", 0.3342, 0.9995, 0.5582], ["Ga", 0.1657, 0.1651, 0.5565], ["Ga", 0.3352, 0.5023, 0.5578], ["Ga", 0.4994, 0.8336, 0.5577], ["Ga", 0.5008, 0.334, 0.5577], ["Ga", 0.6664, 0.6662, 0.5569], ["Ga", 0.8339, 0.9994, 0.5578], ["Ga", 0.6661, 0.1664, 0.5571], ["Ga", 0.8352, 0.5003, 0.5585], ["Ga", 0.0004, 0.8341, 0.5574], ["Ga", 0.9991, 0.3349, 0.5564], ["N", 0.0, 0.5, 0.5433], ["N", 0.1667, 0.8333, 0.5433], ["N", 0.0, 0.0, 0.5433], ["N", 0.1667, 0.3333, 0.5433], ["N", 0.3333, 0.6667, 0.5433], ["N", 0.3333, 0.1667, 0.5433], ["N", 0.5, 0.5, 0.5433], ["N", 0.6667, 0.8333, 0.5433], ["N", 0.5, 0.0, 0.5433], ["N", 0.6667, 0.3333, 0.5433], ["N", 0.8333, 0.6667, 0.5433], ["N", 0.8333, 0.1667, 0.5433], ["Ga", 0.0, 0.5, 0.5005], ["Ga", 0.1667, 0.8333, 0.5005], ["Ga", 0.0, 0.0, 0.5005], ["Ga", 0.1667, 0.3333, 0.5005], ["Ga", 0.3333, 0.6667, 0.5005], ["Ga", 0.3333, 0.1667, 0.5005], ["Ga", 0.5, 0.5, 0.5005], ["Ga", 0.6667, 0.8333, 0.5005], ["Ga", 0.5, 0.0, 0.5005], ["Ga", 0.6667, 0.3333, 0.5005], ["Ga", 0.8333, 0.6667, 0.5005], ["Ga", 0.8333, 0.1667, 0.5005], ["N", 0.1667, 0.6667, 0.4865], ["N", 0.3333, 1.0, 0.4865], ["N", 0.1667, 0.1667, 0.4865], ["N", 0.3333, 0.5, 0.4865], ["N", 0.5, 0.8333, 0.4865], ["N", 0.5, 0.3333, 0.4865], ["N", 0.6667, 0.6667, 0.4865], ["N", 0.8333, 1.0, 0.4865], ["N", 0.6667, 0.1667, 0.4865], ["N", 0.8333, 0.5, 0.4865], ["N", 0.0, 0.8333, 0.4865], ["N", 1.0, 0.3333, 0.4865], ["Ga", 0.1667, 0.6667, 0.4436], ["Ga", 0.3333, 1.0, 0.4436], ["Ga", 0.1667, 0.1667, 0.4436], ["Ga", 0.3333, 0.5, 0.4436], ["Ga", 0.5, 0.8333, 0.4436], ["Ga", 0.5, 0.3333, 0.4436], ["Ga", 0.6667, 0.6667, 0.4436], ["Ga", 0.8333, 1.0, 0.4436], ["Ga", 0.6667, 0.1667, 0.4436], ["Ga", 0.8333, 0.5, 0.4436], ["Ga", 0.0, 0.8333, 0.4436], ["Ga", 1.0, 0.3333, 0.4436], ["N", 0.0, 0.5, 0.4296], ["N", 0.1667, 0.8333, 0.4296], ["N", 0.0, 0.0, 0.4296], ["N", 0.1667, 0.3333, 0.4296], ["N", 0.3333, 0.6667, 0.4296], ["N", 0.3333, 0.1667, 0.4296], ["N", 0.5, 0.5, 0.4296], ["N", 0.6667, 0.8333, 0.4296], ["N", 0.5, 0.0, 0.4296], ["N", 0.6667, 0.3333, 0.4296], ["N", 0.8333, 0.6667, 0.4296], ["N", 0.8333, 0.1667, 0.4296], ["Ga", 0.0, 0.5, 0.3868], ["Ga", 0.1667, 0.8333, 0.3868], ["Ga", 0.0, 0.0, 0.3868], ["Ga", 0.1667, 0.3333, 0.3868], ["Ga", 0.3333, 0.6667, 0.3868], ["Ga", 0.3333, 0.1667, 0.3868], ["Ga", 0.5, 0.5, 0.3868], ["Ga", 0.6667, 0.8333, 0.3868], ["Ga", 0.5, 0.0, 0.3868], ["Ga", 0.6667, 0.3333, 0.3868], ["Ga", 0.8333, 0.6667, 0.3868], ["Ga", 0.8333, 0.1667, 0.3868], ["N", 0.1667, 0.6667, 0.3728], ["N", 0.3333, 1.0, 0.3728], ["N", 0.1667, 0.1667, 0.3728], ["N", 0.3333, 0.5, 0.3728], ["N", 0.5, 0.8333, 0.3728], ["N", 0.5, 0.3333, 0.3728], ["N", 0.6667, 0.6667, 0.3728], ["N", 0.8333, 1.0, 0.3728], ["N", 0.6667, 0.1667, 0.3728], ["N", 0.8333, 0.5, 0.3728], ["N", 0.0, 0.8333, 0.3728], ["N", 1.0, 0.3333, 0.3728], ["H", 0.3333, 1.0, 0.3504], ["H", 0.1667, 0.1667, 0.3504], ["H", 0.3333, 0.5, 0.3504], ["H", 0.5, 0.8333, 0.3504], ["H", 0.6667, 0.6667, 0.3504], ["H", 0.6667, 0.1667, 0.3504], ["H", 0.8333, 0.5, 0.3504], ["H", 0.0, 0.8333, 0.3504], ["H", 1.0, 0.3333, 0.3504], ["Ga", 0.9999, 0.4999, 0.0014], ["Ga", 0.1671, 0.833, 0.0019], ["Ga", 0.9961, 0.9953, 0.0013], ["Ga", 0.1645, 0.3261, 0.9991], ["Ga", 0.3373, 0.6637, 0.0008], ["Ga", 0.3406, 0.1676, 0.001], ["Ga", 0.4985, 0.4935, 0.9989], ["Ga", 0.665, 0.8349, 0.9952], ["Ga", 0.4971, 0.9941, 0.9986], ["Ga", 0.6685, 0.3336, 0.0017], ["Ga", 0.8356, 0.6648, 0.9996], ["Ga", 0.8295, 0.1715, 0.9981], ["N", 0.1693, 0.6656, 0.014], ["N", 0.3334, 0.9971, 0.0143], ["N", 0.1677, 0.1614, 0.0136], ["N", 0.3326, 0.4933, 0.0137], ["N", 0.5035, 0.8305, 0.0141], ["N", 0.5035, 0.3348, 0.0159], ["N", 0.6686, 0.6689, 0.0107], ["N", 0.8289, 0.0018, 0.0119], ["N", 0.6612, 0.1627, 0.0141], ["N", 0.836, 0.5028, 0.015], ["N", 0.9974, 0.8289, 0.0151], ["N", 0.9999, 0.3328, 0.0139], ["Ga", 0.1674, 0.6664, 0.0568], ["Ga", 0.3343, 0.0001, 0.0568], ["Ga", 0.1673, 0.1664, 0.0565], ["Ga", 0.3332, 0.4986, 0.0563], ["Ga", 0.5013, 0.8335, 0.0563], ["Ga", 0.5006, 0.3339, 0.0574], ["Ga", 0.6668, 0.6677, 0.0554], ["Ga", 0.8311, 0.0002, 0.0556], ["Ga", 0.6655, 0.1654, 0.0564], ["Ga", 0.8336, 0.5009, 0.0574], ["Ga", 0.9992, 0.8323, 0.0573], ["Ga", 0.9999, 0.3327, 0.0564], ["N", 0.0, 0.5, 0.0709], ["N", 0.1667, 0.8333, 0.0709], ["N", 0.0, 0.0, 0.0709], ["N", 0.1667, 0.3333, 0.0709], ["N", 0.3333, 0.6667, 0.0709], ["N", 0.3333, 0.1667, 0.0709], ["N", 0.5, 0.5, 0.0709], ["N", 0.6667, 0.8333, 0.0709], ["N", 0.5, 0.0, 0.0709], ["N", 0.6667, 0.3333, 0.0709], ["N", 0.8333, 0.6667, 0.0709], ["N", 0.8333, 0.1667, 0.0709], ["Ga", 0.0, 0.5, 0.1137], ["Ga", 0.1667, 0.8333, 0.1137], ["Ga", 0.0, 0.0, 0.1137], ["Ga", 0.1667, 0.3333, 0.1137], ["Ga", 0.3333, 0.6667, 0.1137], ["Ga", 0.3333, 0.1667, 0.1137], ["Ga", 0.5, 0.5, 0.1137], ["Ga", 0.6667, 0.8333, 0.1137], ["Ga", 0.5, 0.0, 0.1137], ["Ga", 0.6667, 0.3333, 0.1137], ["Ga", 0.8333, 0.6667, 0.1137], ["Ga", 0.8333, 0.1667, 0.1137], ["N", 0.1667, 0.6667, 0.1277], ["N", 0.3333, 1.0, 0.1277], ["N", 0.1667, 0.1667, 0.1277], ["N", 0.3333, 0.5, 0.1277], ["N", 0.5, 0.8333, 0.1277], ["N", 0.5, 0.3333, 0.1277], ["N", 0.6667, 0.6667, 0.1277], ["N", 0.8333, 1.0, 0.1277], ["N", 0.6667, 0.1667, 0.1277], ["N", 0.8333, 0.5, 0.1277], ["N", 0.0, 0.8333, 0.1277], ["N", 1.0, 0.3333, 0.1277], ["Ga", 0.1667, 0.6667, 0.1706], ["Ga", 0.3333, 1.0, 0.1706], ["Ga", 0.1667, 0.1667, 0.1706], ["Ga", 0.3333, 0.5, 0.1706], ["Ga", 0.5, 0.8333, 0.1706], ["Ga", 0.5, 0.3333, 0.1706], ["Ga", 0.6667, 0.6667, 0.1706], ["Ga", 0.8333, 1.0, 0.1706], ["Ga", 0.6667, 0.1667, 0.1706], ["Ga", 0.8333, 0.5, 0.1706], ["Ga", 0.0, 0.8333, 0.1706], ["Ga", 1.0, 0.3333, 0.1706], ["N", 0.0, 0.5, 0.1846], ["N", 0.1667, 0.8333, 0.1846], ["N", 0.0, 0.0, 0.1846], ["N", 0.1667, 0.3333, 0.1846], ["N", 0.3333, 0.6667, 0.1846], ["N", 0.3333, 0.1667, 0.1846], ["N", 0.5, 0.5, 0.1846], ["N", 0.6667, 0.8333, 0.1846], ["N", 0.5, 0.0, 0.1846], ["N", 0.6667, 0.3333, 0.1846], ["N", 0.8333, 0.6667, 0.1846], ["N", 0.8333, 0.1667, 0.1846], ["Ga", 0.0, 0.5, 0.2274], ["Ga", 0.1667, 0.8333, 0.2274], ["Ga", 0.0, 0.0, 0.2274], ["Ga", 0.1667, 0.3333, 0.2274], ["Ga", 0.3333, 0.6667, 0.2274], ["Ga", 0.3333, 0.1667, 0.2274], ["Ga", 0.5, 0.5, 0.2274], ["Ga", 0.6667, 0.8333, 0.2274], ["Ga", 0.5, 0.0, 0.2274], ["Ga", 0.6667, 0.3333, 0.2274], ["Ga", 0.8333, 0.6667, 0.2274], ["Ga", 0.8333, 0.1667, 0.2274], ["N", 0.1667, 0.6667, 0.2414], ["N", 0.3333, 1.0, 0.2414], ["N", 0.1667, 0.1667, 0.2414], ["N", 0.3333, 0.5, 0.2414], ["N", 0.5, 0.8333, 0.2414], ["N", 0.5, 0.3333, 0.2414], ["N", 0.6667, 0.6667, 0.2414], ["N", 0.8333, 1.0, 0.2414], ["N", 0.6667, 0.1667, 0.2414], ["N", 0.8333, 0.5, 0.2414], ["N", 0.0, 0.8333, 0.2414], ["N", 1.0, 0.3333, 0.2414], ["H", 0.3333, 1.0, 0.2638], ["H", 0.1667, 0.1667, 0.2638], ["H", 0.3333, 0.5, 0.2638], ["H", 0.5, 0.8333, 0.2638], ["H", 0.6667, 0.6667, 0.2638], ["H", 0.6667, 0.1667, 0.2638], ["H", 0.8333, 0.5, 0.2638], ["H", 0.0, 0.8333, 0.2638], ["H", 1.0, 0.3333, 0.2638], ["Be", 0.7714, 0.7926, 0.8678], ["Be", 0.0098, 0.3119, 0.6668], ["O", 0.0581, 0.311, 0.8959], ["Be", 0.963, 0.46, 0.842], ["Be", 0.9603, 0.8249, 0.6672], ["O", 0.3327, 0.9989, 0.921], ["O", 0.827, 0.2553, 0.7772], ["O", 0.1171, 0.5237, 0.8314], ["O", 0.2489, 0.5822, 0.8854], ["Be", 0.4984, 0.5598, 0.7769], ["O", 0.6337, 0.8169, 0.9526], ["La", 0.4643, 0.9975, 0.7053], ["O", 0.1441, 0.3042, 0.9594], ["O", 0.8831, 0.6853, 0.9466], ["O", 0.8278, 0.3307, 0.9134], ["Be", 0.2306, 0.2707, 0.6619], ["Be", 0.2319, 0.0321, 0.8988], ["O", 0.6414, 0.798, 0.6535], ["Be", 0.7523, 0.1547, 0.9279], ["Be", 0.8635, 0.191, 0.8391], ["Be", 0.321, 0.6287, 0.805], ["La", 0.0882, 0.6624, 0.6896], ["O", 0.8212, 0.2186, 0.96], ["O", 0.0848, 0.9148, 0.9159], ["O", 0.969, 0.0788, 0.7763], ["O", 0.5318, 0.3011, 0.9169], ["O", 0.8226, 0.7027, 0.6527], ["O", 0.1442, 0.8475, 0.8241], ["O", 0.7918, 0.9176, 0.7309], ["La", 0.0497, 0.9872, 0.7389], ["Be", 0.7003, 0.1823, 0.6639], ["La", 0.7202, 0.9757, 0.7765], ["O", 0.6867, 0.3147, 0.6541], ["La", 0.2399, 0.399, 0.8587], ["La", 0.3379, 0.6502, 0.7414], ["La", 0.0065, 0.7415, 0.8745], ["O", 0.0103, 0.9859, 0.6583], ["Be", 0.6443, 0.7643, 0.7249], ["Be", 0.2436, 0.6466, 0.8523], ["O", 0.8902, 0.5462, 0.8367], ["Be", 0.3766, 0.1513, 0.9318], ["O", 0.5374, 0.9921, 0.7535], ["O", 0.5143, 0.4654, 0.9597], ["O", 0.8783, 0.7901, 0.7987], ["Be", 0.416, 0.3221, 0.9022], ["O", 0.9348, 0.9014, 0.8644], ["La", 0.8004, 0.0047, 0.6858], ["O", 0.0237, 0.2535, 0.7], ["Be", 0.669, 0.3862, 0.6815], ["O", 0.7585, 0.4477, 0.7688], ["O", 0.2897, 0.1711, 0.6527], ["Be", 0.6671, 0.6711, 0.6658], ["O", 0.3357, 0.5133, 0.7875], ["O", 0.1198, 0.866, 0.763], ["O", 0.3805, 0.6662, 0.8361], ["O", 0.3505, 0.6552, 0.961], ["Be", 0.8033, 0.647, 0.702], ["O", 0.6241, 0.5647, 0.7999], ["O", 0.8826, 0.3181, 0.8572], ["Be", 0.1717, 0.2984, 0.7125], ["O", 0.6893, 0.782, 0.8369], ["La", 0.164, 0.4928, 0.9332], ["O", 0.5615, 0.03, 0.6547], ["Be", 0.4659, 0.9774, 0.9269], ["Be", 0.193, 0.8643, 0.9306], ["Be", 0.3531, 0.2973, 0.7577], ["O", 0.128, 0.3002, 0.6483], ["O", 0.7639, 0.6386, 0.8787], ["O", 0.406, 0.1923, 0.9636], ["Be", 0.0008, 0.8494, 0.9476], ["O", 0.3418, 0.1752, 0.7769], ["Be", 0.6371, 0.4787, 0.7729], ["O", 0.5426, 0.8142, 0.7031], ["O", 0.1349, 0.705, 0.9176], ["O", 0.1263, 0.8175, 0.9623], ["O", 0.6016, 0.1004, 0.9142], ["O", 0.1391, 0.8567, 0.6557], ["La", 0.8514, 0.352, 0.7293], ["O", 0.8487, 0.1921, 0.6521], ["Be", 0.178, 0.0137, 0.6682], ["O", 0.2654, 0.7902, 0.8657], ["O", 0.3557, 0.7021, 0.6571], ["La", 0.0773, 0.3202, 0.7823], ["Be", 0.7266, 0.3123, 0.7864], ["Be", 0.501, 0.7683, 0.6707], ["Be", 0.4744, 0.4324, 0.684], ["Be", 0.4649, 0.7989, 0.9475], ["O", 0.8055, 0.0548, 0.9173], ["O", 0.2831, 0.7193, 0.7848], ["O", 0.5669, 0.2193, 0.8649], ["O", 0.2738, 0.7902, 0.7169], ["O", 0.9815, 0.5095, 0.9602], ["O", 0.2516, 0.0612, 0.7], ["Be", 0.2739, 0.914, 0.8469], ["Be", 0.5435, 0.3364, 0.9527], ["O", 0.7018, 0.0827, 0.8319], ["O", 0.9684, 0.9556, 0.9623], ["O", 0.2114, 0.2766, 0.7434], ["O", 0.4955, 0.4331, 0.7575], ["O", 0.3866, 0.2588, 0.833], ["La", 0.0414, 0.0013, 0.8224], ["Be", 0.7052, 0.9032, 0.9229], ["La", 0.6519, 0.6159, 0.9241], ["O", 0.681, 0.8094, 0.8954], ["O", 0.7098, 0.162, 0.6989], ["O", 0.5958, 0.2514, 0.8064], ["Be", 0.4006, 0.1423, 0.8522], ["Be", 0.6089, 0.2272, 0.8992], ["Be", 0.3558, 0.212, 0.6894], ["O", 0.6715, 0.6647, 0.7013], ["O", 0.7967, 0.5025, 0.6993], ["Be", 0.5927, 0.144, 0.8342], ["O", 0.0111, 0.2075, 0.8298], ["O", 0.5344, 0.5202, 0.6556], ["O", 0.4291, 0.8212, 0.9131], ["Be", 0.8253, 0.3613, 0.9487], ["O", 0.2537, 0.0267, 0.8658], ["O", 0.476, 0.9396, 0.9606], ["Be", 0.7304, 0.7182, 0.8112], ["Be", 0.9182, 0.3135, 0.8898], ["La", 0.0026, 0.6641, 0.792], ["O", 0.4514, 0.4498, 0.8845], ["La", 0.6329, 0.4531, 0.8477], ["Be", 0.4408, 0.2378, 0.8036], ["La", 0.0341, 0.1186, 0.9247], ["O", 0.2768, 0.1891, 0.9097], ["La", 0.5477, 0.8645, 0.8622], ["O", 0.0178, 0.4625, 0.6619], ["O", 0.6939, 0.3688, 0.9622], ["Be", 0.2782, 0.7353, 0.8975], ["La", 0.344, 0.9541, 0.7823], ["O", 0.3056, 0.3416, 0.6906], ["O", 0.5675, 0.7094, 0.7571], ["Be", 0.0153, 0.6575, 0.9471], ["O", 0.0785, 0.4951, 0.7413], ["O", 0.9534, 0.7836, 0.7008], ["O", 0.4264, 0.0175, 0.8319], ["O", 0.5155, 0.3203, 0.693]]}, "definitions": "The barrier for holes is the channel's valence edge less the insulator's, and that for electrons is the insulator's conduction edge less the channel's. By our own rule, the glass's valence edge passes over one filled level for every 20 anions, which in oxides usually puts it 0.2 to 0.7 eV under the highest, and with nitrogen can put it further. Its conduction edge passes over up to as many empty levels that are spread over fewer than ten atoms.", "run_times": ["r²SCAN and HSE06 on the channel's crystal (4 atoms): 11 s on 16 vCPUs (Intel Xeon).", "melt, quench and vibrations of the glass with PET-MAD, 6 runs (129 atoms): 2,774 to 3,009 s each on 4 vCPUs (AMD EPYC).", "r²SCAN relaxation of the glass in the DFT code, 6 runs (129 atoms): 213 to 464 s each on 16 vCPUs (AMD EPYC, Intel Xeon).", "levels of the glass in the DFT code, once with HSE06 and twice with dielectric-dependent PBE0, 6 runs (129 atoms): 229 to 921 s each on 16 vCPUs (AMD EPYC, Intel Xeon).", "melt and quench of the insulator on the channel with PET-MAD, 10 runs (306 atoms): 874 to 2,313 s each on 16 vCPUs (AMD EPYC, Intel Xeon).", "r²SCAN relaxation of the stack in the DFT code, 10 runs (396 atoms): 317 to 1,537 s each on 16 vCPUs (AMD EPYC, Intel Xeon)."]}